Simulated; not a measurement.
{"formula": "RbZnPuF6", "space_group": "Imma", "property": "relaxed structure and formation energy", "method": {"name": "r²SCAN+U (U = 1 eV on Pu)", "program": "dft", "known_error": "On 18 oxides and halides of Np and Pu in our tests, each left out of the fit of its elements' energies, it missed measured formation enthalpies by 0.04 eV per atom on average, but, partly against estimated enthalpies, it put some halides 0.05 to 0.27 too low."}, "notes": ["A learned potential took the relaxation's first steps, and DFT finished it. No distortion of lower symmetry was looked for, except any that an order of spins or orbitals brings, so the crystal may be unstable against one.", "The values with spin–orbit coupling rest on a further run, with no atom moved and the spins started along c. All the others leave it out.", "The hull is built from a list of measured and predicted phases of these elements, in the same method. Most of those were relaxed by a learned potential and then loosely by DFT, which in a few left the potential's cell as it was.", "The energies of the metals with a U, and of O₂, F₂ and Cl₂, each have a shift that is fitted to measured formation enthalpies.", "The density takes Pu's mass number as 244.", "A label such as F1 counts that element's sites, in the structure's order.", "The formation energy is relative to bcc Rb, hcp Zn, Pu's fitted energy and F₂'s fitted energy.", "Our list of phases has no other structure of this formula, so none was compared.", "The moments on plutonium are the spins alone, without the orbital moment, which opposes the spin and is usually as large or larger. The real moments on plutonium, and their order, may be quite different, or they may vanish. With five 5f electrons plutonium's real moment is about 1 μB at most, and with six it is zero, so a larger spin here doesn't mean a larger real moment.", "Plutonium has no stable isotope, so this crystal is radioactive.", "The formation energy isn't corrected for spin–orbit coupling.", "In our tests on NpO₂ and PuO₂, the gap in r²SCAN+U was 0.9 to 1.4 eV too narrow (against the measured gaps in McCleskey et al., J. Appl. Phys. 113, 013515, 2013).", "With spin–orbit coupling a gap in r²SCAN+U is usually too narrow, so it needn't be nearer the real one than the gap without.", "r²SCAN+U can choose the wrong magnetic order, or give one to a crystal that really has none."], "caution": "Some of these results are doubtful; see the notes after them.", "values": {"formation_energy_eV_per_atom": -3.367, "energy_above_hull_meV_per_atom": 85, "band_gap_eV": 2.21, "gap_is_direct": true, "least_direct_gap_eV": 2.21, "density_g_per_cm3": 5.76, "volume_Å3_per_atom": 16.31, "magnetic_order": "ferromagnetic", "kind_of_order_is_decided_in_this_method": false, "net_moment_μB_per_formula_unit": 5.0, "band_gap_with_spin_orbit_eV": 2.04, "dimensions_of_bonding": 3, "is_polar": false, "nearest_neighbours_Å": {"Zn–F": 2.01, "Pu–F": 2.31, "Rb–F": 2.98}, "neighbours": {"Rb": "9 F (4 at 2.98, 4 at 2.99 and 1 at 3.03 Å)", "Zn": "6 F (4 at 2.01 and 2 at 2.06 Å) [ZnF₆ octahedron, angles 77 to 103°]", "Pu": "8 F (2 at 2.31, 4 at 2.39 and 2 at 2.55 Å)", "F1": "2 Zn at 2.06 Å (127° apart) and 2 Pu at 2.55 Å", "F2": "2 Pu at 2.31 Å (115° apart) and 1 Rb at 3.03 Å", "F3": "1 Zn at 2.01 Å, 1 Pu at 2.39 Å and 2 Rb at 2.98 and 2.99 Å"}, "shortest_distances_of_other_pairs_Å": {"Zn–Zn": 3.68, "Zn–Pu": 3.7, "Rb–Zn": 3.86, "Pu–Pu": 3.9}, "lowest_mixture_of_other_formulas": [{"formula": "RbZnF3", "space_group": "Pm-3m", "share_of_atoms": 0.556, "formation_energy_eV_per_atom": -2.83, "structure_is_by_analogy": true}, {"formula": "PuF3", "space_group": "P-3c1", "share_of_atoms": 0.444, "formation_energy_eV_per_atom": -4.229, "structure_is_by_analogy": true}], "energy_above_that_mixture_meV_per_atom": 85}, "structure": {"cell": {"a": 7.353, "b": 7.805, "c": 10.229}, "sites": [["Rb", "4e", 0, 0.25, 0.5822], ["Zn", "4c", 0.25, 0.25, 0.25], ["Pu", "4a", 0, 0, 0], ["F", "4e", 0, 0.25, 0.1599], ["F", "4e", 0, 0.25, 0.8783], ["F", "16j", 0.2254, 0.0639, 0.3842]], "relaxed_in": "r²SCAN+U (U = 1 eV on Pu)", "before_relaxation": {"source": "a calculated one from the Alexandria database", "space_group": "Imma", "cell": {"a": 7.488, "b": 7.848, "c": 10.435}, "sites": [["Rb", "4e", 0, 0.25, 0.5854], ["Zn", "4c", 0.25, 0.25, 0.25], ["Pu", "4a", 0, 0, 0], ["F", "4e", 0, 0.25, 0.1622], ["F", "4e", 0, 0.25, 0.8823], ["F", "16j", 0.2304, 0.0609, 0.3847]]}}, "notes_on_the_results": {"notes": ["The lowest orders that were compared lie within 1 meV per magnetic atom of each other, so in this method the crystal would order only below about 10 K, if at all, unless other pairs of spins couple more strongly.", "Through its 6 F, Zn shares edges with 4 Pu, and corners with 2 Zn (Zn–F–Zn 127°). Through its 8 F, Pu shares edges with 4 Zn and 2 Pu. That count leaves out Rb.", "The magnetic order is undecided, since the lowest states are too close to rank with confidence.", "Occupations of the f shells' natural orbitals, out of 1 for each spin, with U = 1 eV on Pu: Pu, majority 1.00, 0.99 × 4, 0.06, 0.05 and minority 0.05, 0.03, 0.02 × 3, 0.01 × 2. These 5f orbitals are found without spin–orbit coupling, which would mix them, so the real states are combinations of them.", "The electrons with a U may settle in several states, and this is the lowest that a search found in this cell.", "The band gap is direct, at Γ. Both edges of the gap belong to the majority spin."]}, "run_times": {"relaxation_and_ground_state": ["The learned potential PET-OMat, first guess at the structure, which DFT may not use (18 atoms): 6 s on 4 vCPUs (AMD EPYC).", "r²SCAN+U single point, 7 runs (18 atoms, spin-polarised): from 38 s (3×3×3 k-mesh, light settings) to 71 s (4×4×4 k-mesh, light settings) on 4 vCPUs (Intel Xeon), summing to 6.2 min.", "r²SCAN+U single point, 8 runs (spin-polarised): from 12 s (36 atoms, 24 k-points, light settings) to 2.2 min (36 atoms, 72 k-points) on 16 vCPUs, summing to 6.0 min.", "r²SCAN+U search for the lowest filling of the orbitals, 2 runs (18 atoms, 2×2×2 k-mesh, spin-polarised, light settings): 33 to 41 s each on 4 vCPUs (Intel Xeon).", "r²SCAN+U relaxation (18 atoms, 3×3×3 k-mesh, spin-polarised, 8 steps): 92 s on 16 vCPUs (Intel Xeon).", "r²SCAN+U single point with band energies, 2 runs (18 atoms, 144 k-points, spin-polarised): 75 s (bands at 17 k-points) and 79 s (bands at 54 k-points) on 16 vCPUs (Intel Xeon).", "r²SCAN+U single point with band energies (18 atoms, 3×3×3 k-mesh, bands at 12 k-points, spin-polarised): 84 s on 4 vCPUs (Intel Xeon).", "r²SCAN+U+SOC single point with band energies, 2 runs (18 atoms, 3×3×3 k-mesh): 2.7 min (bands at 12 k-points) and 7.6 min (with a search for the band edges over many further k-points) on 16 vCPUs (Intel Xeon).", "Together these used 6.0 vCPU-hours."]}}